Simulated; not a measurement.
{"formula": "TbCo6Ge6", "space_group": "P6/mmm", "property": "orbital make-up of the electronic states", "method": {"name": "r²SCAN, with Löwdin's projections of the states", "program": "our DFT code", "known_error": "In our tests on 61 crystals, our DFT code and VASP agreed within 0.05 eV on a centre and 1 point on a share nine times in ten, but another choice of orbitals often changes a share by 10 to 60% of itself, and typically moves a centre by 0.1 eV, or by 0.3 for an early metal's d and 0.7 for a metal's p."}, "notes": ["Our DFT code projects the states on free atoms' orbitals, made orthogonal by Löwdin's method, and our own script averages over energy, so counts and shares are approximate.", "A shell's centre is the mean energy of the middle 80% of its filled states, over all its element's atoms, and its marks are the means around their 10% and 90% points. Its count includes its share of the bonds, so a formally empty shell has one too.", "Energies are from the Fermi level, and states are counted down to −12 eV, or −17 for Tb 5d, Ge 4s and Ge 4p. A shell may have gaps between its marks, so its centre is a mean and needn't be a level. Weight in a distant band can pull a mark far out, and the centre too.", "Densities of states are of both spins, and are converged to about 5%, except beside narrow peaks and in dips. Those at the Fermi level are averaged over about 0.1 eV, so beside a steep edge they take in its tail.", "The rest of the states lies in shells that aren't named, such as most elements' outer s, or in no orbital, as between the atoms. Most metals' empty p shells aren't projected on, so their neighbours' counts and shares take in part of that weight.", "The d shell of Tb is wide enough to take in part of the neighbours' states, so its weight in the filled states and at the Fermi level can be too high.", "The remaining notes are on the crystal's structure and ground state.", "A real form can lie above another if it is made at high pressure or temperature. DFT can also misrank two forms, as r²SCAN puts rutile above anatase, and hcp Co above bcc.", "Tb is calculated as trivalent, with its 4f electrons held in the core, so their moment and levels are left out. Its PAW file is pslibrary's, regenerated with an added f projector that was set by agreement with VASP.", "r²SCAN puts the magnetic metals Cr, Fe and Co too low in energy beside many of their compounds, so one that has been made can seem unstable, most of all where that element is among its competing phases.", "A non-collinear magnetic order, of which none was calculated, may be lower.", "r²SCAN can give a metal moments that are too large, or that the real one lacks, and can choose the wrong order."], "caution": "The crystal's structure or ground state is in some doubt; see the notes after the results.", "values": {"filled_shells": {"Tb 5d": {"electrons_per_atom": 2.6, "centre_eV": -3.94, "lower_mark_eV": -9.5, "upper_mark_eV": -1.2}, "Co 3d": {"electrons_per_atom": 8.0, "centre_eV": -1.94, "lower_mark_eV": -4.0, "upper_mark_eV": -0.6}, "Ge 4s": {"electrons_per_atom": 1.4, "centre_eV": -9.3, "lower_mark_eV": -12.0, "upper_mark_eV": -4.6}, "Ge 4p": {"electrons_per_atom": 2.9, "centre_eV": -4.14, "lower_mark_eV": -8.4, "upper_mark_eV": -1.6}}, "states_at_the_fermi_level_per_eV_per_atom": 0.23, "mean_states_per_eV_per_atom_in_ranges_from_the_fermi_level": {"−1.5 to 0 eV": 1.16, "−0.3 to 0 eV": 0.38, "0 to 0.3 eV": 0.37, "0 to 1.5 eV": 0.55}, "shares_at_the_fermi_level_percent": {"Co 3d": 71, "Ge 4p": 19, "Tb 5d": 6, "Ge 4s": 2, "the rest": 3}, "states_at_the_fermi_level_per_eV_per_atom_of_its_element": {"Tb 5d": 0.17, "Co 3d": 0.36, "Ge 4s": 0.009, "Ge 4p": 0.095}}, "structure": {"cell": {"a": 5.074, "c": 7.79}, "sites": [["Tb", "1a", 0, 0, 0], ["Co", "6i", 0.5, 0, 0.2513], ["Ge", "2c", "1/3", "2/3", 0], ["Ge", "2d", "1/3", "2/3", 0.5], ["Ge", "2e", 0, 0, 0.3458]], "relaxed_in": "r²SCAN", "starting_structure": "a calculated one from the Materials Project"}, "ground_state": {"method": "r²SCAN", "program": "our DFT code", "energy_above_hull_meV_per_atom": 85, "magnetic_order_without_4f_moments": "antiferromagnetic"}, "notes_on_the_results": {"notes": ["Within 1.5 eV of the Fermi level the density of states, per eV and atom and averaged over about 0.1 eV, is highest (1.83) at −0.90 eV. It stays above half of that from −1.43 to −0.38 eV. Within 1.5 eV of the Fermi level it is lowest (0.23) at the Fermi level.", "The remaining notes are on the crystal's structure and ground state.", "Another structure of this formula, one built by analogy with a form of TbFe₆Ge₆, in space group Cmc2_1, lies 6 meV per atom below the crystal."]}, "run_times": {"this_property": ["Our DFT code, r²SCAN single point with density of states, 2 runs (13 atoms, 320 k-points, 2,025-point k-mesh for the density of states, spin-polarised): 3.3 to 5.7 min each on 16 vCPUs (AMD EPYC)."]}}